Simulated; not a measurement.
{"film": "borophosphosilicate glass with three B and two P to 14 Si", "guest": "Bi", "charge": "+1", "method": "Plane-wave PAW DFT in our DFT code, at Γ, in fixed periodic cells with one added atom of the guest. Many starts were proposed by a learned potential, and r²SCAN found every structure here, with a cutoff of 330 eV, coarse grids and a held total spin. Energies are single points at those structures, with a free spin and the program's search for lower electronic states, in r²SCAN, r²SCAN+rVV10 and PBEsol at 570 eV, and in HSE06 and DD-PBE0 at 510 eV. (The cutoffs are smooth, and the program's warnings quote their upper ends, 10% higher.) Another method may prefer another site, spin or path than r²SCAN's. DD-PBE0 is PBE0 with 1/ε∞ of exact exchange, here 0.46. A full shell with a wide gap was tested for a magnetic state only in r²SCAN. There is no spin–orbit coupling, and no thermal or zero-point term. A cell's highest filled and lowest empty Kohn–Sham levels are given where they lie at the guest, shifted for its images, which can put them outside the gap.", "cells": "The film is modelled by 5 periodic cells, with no surface, which were chosen from 12 for a low energy and a wide gap. Each was built from chosen groups, with no dangling bond, by Wooten, Winer and Weaire's bond switching on our own rough springs, at a chosen 2.18 g/cm³, so its chemistry is assumed, and a deposited film has more defects. The learned potential PET-MAD-S 1.6 then relaxed each, with or without a brief anneal, and kept whichever of 40 or more local disturbances lowered it, and r²SCAN+rVV10 relaxed it to zero stress. This record uses 2 of them.", "check_against_measurements": "This film and charge haven't been checked. In the method's main check, which it missed, singly charged ions' barriers in SiO₂ and As₂Se₃ were about a quarter too low. Six looser comparisons were from 56% too low to 31% too high, and four disputed or doubtful measurements were missed by factors of 2 to 9.", "known_errors": "Cells' barriers scatter by a median 21% of their mean. A missed chain leaves a barrier too high, and a missed site too low. Searched twice as hard from another seed, 11 barriers under 2.8 eV moved by a mean of 7% (37% at worst). Higher ones are usually too high: 11 moved by a mean of 12% (39% at worst), mostly downwards. The RPA, at r²SCAN's structures, differed from 113 full shells' barriers by a mean of 4%, and VASP's r²SCAN from 14 barriers by 1%. In cells four times as large, 9 barriers at charge +1 moved by a mean of 1.4%, and 3 other saddles weren't found again. Real films have rarer and deeper traps, and other defects, than a few small cells do.", "film_alone": {"atoms_in_a_cell": {"Si": 28, "B": 6, "P": 4, "O": 75}, "density_g_per_cm3": 2.26, "r²SCAN_permittivity_at_Γ_as_a_median_of_three_cells": {"static": 3.95, "optical": 2.19}, "gap_at_Γ_eV": {"r²SCAN": 5.89, "r²SCAN+rVV10": 5.76, "PBEsol": 5.25, "HSE06": 7.01, "DD-PBE0": 9.91}}, "definitions": "A cell's barrier is the highest top on the lowest chain of hops found that takes the guest from its lowest site to a site at least 10 Å away, and counts from the lowest site. The search, in r²SCAN, pulled the guest from the low sites in many directions, ran elastic bands between some of them, converged the saddles that mattered, and relaxed to both sides of each. The other methods were run only at the first site and r²SCAN's one or two highest tops, so they can miss their own highest. It's that atom's own barrier, with no field and no other defect. The charge is the whole cell's, and the barrier has no correction for its images. The film's strain energy is that of its atoms as they stand, with the guest taken away, over the untouched film. Its lasting change compares the last site with the first, each emptied and relaxed. Two of the film's atoms count as bonded up to 0.33 Å over their covalent radii's sum, unless both are Si, Ge, B or P and they share two or more N, O or C neighbours. A bond is listed as broken or made only if their distance also changes by over 0.5 Å, and a metal's contacts with metals, Si or Ge aren't listed.", "this_charge's_mean_energy_over_the_stablest_at_mid-gap_eV": {"r²SCAN": 0.0, "HSE06": 0.0}, "mean_barrier_eV": {"r²SCAN": 2.41, "r²SCAN+rVV10": 2.37, "PBEsol": 2.16, "HSE06": 2.47, "DD-PBE0": 2.46}, "methods_spread_percent_of_r²SCAN's": 13, "methods_agree_on_the_cells'_order": true, "rates": {"about": "log₁₀ of the rate a second of such a move, from each method's mean barrier, with an assumed prefactor of 10¹³ a second, no field, and the film and the charge unchanged. An error of 0.2 eV is 1.5 powers of ten at 400 °C.", "100 °C": {"r²SCAN": -19.5, "r²SCAN+rVV10": -19.0, "PBEsol": -16.2, "HSE06": -20.4, "DD-PBE0": -20.2, "r²SCAN's_slowest_and_fastest_cells": [-26.6, -12.5]}, "400 °C": {"r²SCAN": -5.0, "r²SCAN+rVV10": -4.7, "PBEsol": -3.2, "HSE06": -5.5, "DD-PBE0": -5.4, "r²SCAN's_slowest_and_fastest_cells": [-9.0, -1.2]}}, "by_cell": {"cell 1": {"search": "147 pulls and 5 bands met 38 sites and 10 converged saddles, in 6,841 force calls, of which the last 3,943 gained little or nothing.", "barrier_eV": {"r²SCAN": 1.89, "r²SCAN+rVV10": 1.87, "PBEsol": 1.69, "HSE06": 1.96, "DD-PBE0": 2.04}, "r²SCAN": {"lowest_site": {"film's_bonds_changed": "none", "neighbours_Å": "O 2.29, O 2.71", "guest's_Bader_charge_e": 0.88, "cell's_moment_μB": 2.0, "guest's_Hirshfeld_moment_μB": 1.6, "highest_filled_level": {"over_the_film's_valence_edge_eV": 1.92, "share_on_the_guest": 0.7}, "lowest_empty_level": {"over_the_film's_valence_edge_eV": 3.81, "share_on_the_guest": 0.69}, "film's_strain_energy_eV": 0.49, "atoms_within_3.6_Å_of_the_guest_xyz": "O 1.06 -1.95 -0.55; O -0.94 2.47 0.59; O 1.44 2.22 1.39; O -1.19 -1.67 -2.44; O -2.14 -2.38 -0.08; O 0.27 1.12 -3.08; Si 0.43 3.33 0.83; O 2.81 0.21 2.06"}, "highest_top": {"distance_from_the_lowest_site_Å": 8.0, "film's_bonds_changed_since_then": "none", "neighbours_Å": "O 2.53, O 2.66", "guest's_Bader_charge_e": 0.86, "cell's_moment_μB": 2.0, "guest's_Hirshfeld_moment_μB": 1.5, "highest_filled_level": {"over_the_film's_valence_edge_eV": 1.7, "share_on_the_guest": 0.64}, "lowest_empty_level": {"over_the_film's_valence_edge_eV": 3.15, "share_on_the_guest": 0.67}, "film's_strain_energy_eV": 0.76, "atoms_within_3.6_Å_of_the_guest_xyz": "O 2.34 -0.48 0.83; O -2.34 -1.23 0.19; O 2.35 0.15 -1.60; O -1.91 2.21 0.06; O -0.53 -2.69 1.03; Si 3.25 0.34 -0.23; O -3.03 0.39 -1.38; O -1.18 2.02 -2.44; Si -2.44 1.90 -1.44; Si -1.94 -2.83 0.26; B -3.34 -0.64 -0.55; O -0.93 -0.64 3.29; Si 2.41 -1.18 2.33; O 0.72 0.49 -3.45; Si -2.19 2.27 1.66; O -0.83 2.41 2.52"}, "hops": [{"top_eV": 1.85, "neighbours_at_the_top_Å": "O 2.20", "next_site_eV": 0.12, "neighbours_there_Å": "O 2.22", "guest_moves_Å": 7.5, "film's_largest_move_Å": 0.6, "lesser_sites_passed": 3}, {"top_eV": 1.75, "neighbours_at_the_top_Å": "O 2.44", "next_site_eV": 0.94, "neighbours_there_Å": "O 2.47, O 2.56", "guest_moves_Å": 7.4, "film's_largest_move_Å": 0.7, "lesser_sites_passed": 3}, {"top_eV": 1.89, "neighbours_at_the_top_Å": "O 2.53, O 2.66", "next_site_eV": 0.0, "neighbours_there_Å": "O 2.29, O 2.71", "guest_moves_Å": 6.5, "film's_largest_move_Å": 0.4, "lesser_sites_passed": 3}], "film's_bonds_changed_at_the_end": "none", "lasting_change_in_the_film_eV": 0.0}}, "cell 2": {"search": "5 paths that a learned potential proposed, 904 pulls (39 of them drawing together atoms of the film that had lost a bond) and 22 bands met 170 sites and 65 converged saddles, in 40,405 force calls, of which the last 15,151 gained little or nothing.", "barrier_eV": {"r²SCAN": 2.93, "r²SCAN+rVV10": 2.88, "PBEsol": 2.64, "HSE06": 2.97, "DD-PBE0": 2.88}, "r²SCAN": {"lowest_site": {"film's_bonds_changed": {"broken": {"P–O": 1}}, "neighbours_Å": "O 2.05, O 2.06, O 2.19", "guest's_Bader_charge_e": 2.02, "cell's_moment_μB": 0, "highest_filled_level": {"over_the_film's_valence_edge_eV": 0.43, "share_on_the_guest": 0.04}, "lowest_empty_level": {"over_the_film's_valence_edge_eV": 3.63, "share_on_the_guest": 0.54}, "film's_strain_energy_eV": 6.78, "atoms_within_3.6_Å_of_the_guest_xyz": "O 1.60 0.46 -1.20; O -0.85 1.83 -0.44; O -0.82 -1.15 -1.68; O -2.68 -1.12 1.18; O -1.00 0.51 3.03; O 0.56 -1.58 2.85; P -0.08 -1.98 -2.71; Si 2.22 -0.08 -2.56; P -0.56 3.14 -1.35; O 1.34 -1.46 -2.95"}, "highest_top": {"distance_from_the_lowest_site_Å": 8.1, "film's_bonds_changed_since_then": {"broken": {"Si–O": 2}, "made": {"Si–O": 1, "P–O": 1}}, "neighbours_Å": "O 2.29, O 2.42, O 2.47, Si 2.57", "guest's_Bader_charge_e": 1.39, "cell's_moment_μB": 0, "highest_filled_level": {"over_the_film's_valence_edge_eV": 0.35, "share_on_the_guest": 0.3}, "lowest_empty_level": {"over_the_film's_valence_edge_eV": 2.45, "share_on_the_guest": 0.55}, "film's_strain_energy_eV": 5.01, "atoms_within_3.6_Å_of_the_guest_xyz": "O 1.35 -1.86 -0.04; O -2.42 0.14 0.15; O -0.97 -0.21 -2.26; Si -0.75 -2.45 0.17; O 2.78 -0.01 0.96; O 2.38 0.28 -1.81; O -0.46 2.42 1.95; O -0.78 -2.75 -1.46; O -1.79 2.06 -1.75; Si 2.87 -1.50 0.31; P -3.20 -1.04 0.64; B -1.82 2.33 1.75; O -2.44 -2.37 0.56; Si -1.49 -1.81 -2.56; O 1.85 2.75 -1.12; O -1.24 -0.44 3.30; P -1.51 1.17 -2.99"}, "hops": [{"top_eV": 2.11, "neighbours_at_the_top_Å": "O 2.24, O 2.24, O 2.58", "next_site_eV": 0.41, "neighbours_there_Å": "O 2.28, O 2.33", "guest_moves_Å": 0.6, "film's_largest_move_Å": 1.3, "lesser_sites_passed": 1}, {"top_eV": 1.48, "top_is": "the highest point of a pull or a band, as no saddle converged", "neighbours_at_the_top_Å": "O 2.33, O 2.46", "next_site_eV": 0.82, "neighbours_there_Å": "O 2.28, O 2.59, O 2.67", "guest_moves_Å": 3.5, "film's_largest_move_Å": 1.7, "lesser_sites_passed": 2}, {"top_eV": 1.73, "neighbours_at_the_top_Å": "O 2.19, O 2.45", "next_site_eV": 1.46, "neighbours_there_Å": "O 2.26, O 2.39, O 2.59", "guest_moves_Å": 4.0, "film's_largest_move_Å": 0.6, "lesser_sites_passed": 2}, {"top_eV": 2.8, "neighbours_at_the_top_Å": "O 2.29, O 2.38, O 2.50, O 2.67", "next_site_eV": 2.23, "neighbours_there_Å": "O 2.40, O 2.44, O 2.63", "guest_moves_Å": 3.9, "film's_largest_move_Å": 1.2, "lesser_sites_passed": 2}, {"top_eV": 2.74, "neighbours_at_the_top_Å": "O 2.36, O 2.46, Si 2.65, O 2.66, O 2.69", "next_site_eV": 2.24, "neighbours_there_Å": "O 2.24, O 2.44, O 2.72, O 2.73, Si 2.90", "guest_moves_Å": 1.2, "film's_largest_move_Å": 1.9, "lesser_sites_passed": 2}, {"top_eV": 2.93, "neighbours_at_the_top_Å": "O 2.29, O 2.42, O 2.47, Si 2.57", "next_site_eV": 2.46, "neighbours_there_Å": "O 2.05, O 2.60, Si 2.61, O 2.69", "guest_moves_Å": 3.1, "film's_largest_move_Å": 1.2, "lesser_sites_passed": 1}], "film's_bonds_changed_at_the_end": {"broken": {"Si–O": 2}, "made": {"Si–O": 1, "P–O": 1}}, "lasting_change_in_the_film_eV": 0.67}}}, "doubts": ["Some of these results are doubtful; see the notes after them."], "notes_on_the_results": {"doubts": ["In cell 2 the guest leaves the film damaged, so a lower way probably exists, which may be a collective one."]}, "run_times": ["further relaxations at one charge, in r²SCAN at the searches' cutoff, in our DFT code, 2 runs (114 atoms): 186 to 220 s each on one H100.", "a stretch of the search for hops, in r²SCAN at the searches' cutoff, in our DFT code, 4 runs (114 atoms): 409 to 2,150 s each on one H100.", "single points in r²SCAN, with the search for lower states, in our DFT code, 6 runs (113 to 114 atoms): 105 to 2,044 s each on 8 vCPUs (AMD EPYC 9755).", "single points in r²SCAN, then r²SCAN+rVV10, then PBEsol, with the search for lower states, in our DFT code, 6 runs (114 atoms): 159 to 520 s each on 8 vCPUs (AMD EPYC 9755).", "single points in HSE06, then DD-PBE0, with the search for lower states, in our DFT code, 4 runs (114 atoms): 28 to 49 s each on one H100.", "relaxations of the film with the guest taken out, in r²SCAN at the searches' cutoff, in our DFT code, 2 runs (113 atoms): 270 to 527 s each on 4 vCPUs (AMD EPYC 9755).", "searches for saddles and their ends with a learned potential, and not DFT, 2 runs (114 atoms): 344 to 442 s each on one shared H100.", "saddles from proposed paths, in r²SCAN at the searches' cutoff, in our DFT code (114 atoms): 184 s on one H100.", "bands that could complete a lower chain, in r²SCAN at the searches' cutoff, in our DFT code (114 atoms): 100 s on one H100.", "single points in HSE06, then DD-PBE0, with the search for lower states, in our DFT code, 2 runs (114 atoms): 838 to 1,130 s each on 16 vCPUs (AMD EPYC 9755)."]}